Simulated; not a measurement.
{"formula": "CdAl4As4Se", "space_group": "R3m", "property": "point defect", "of": {"defect": "F on Se's site"}, "method": {"name": "HSE06 supercell at one k-point, with the atoms held where r²SCAN left them after a search in PBEsol, and corrected for its size", "program": "VASP 6.6.1, with our DFT code for the band gap and the permittivities, and pydefect 0.10.1 for the correction", "known_error": "Twenty donors' levels were 0.13 eV from measured ones on average, but the eight deeper than 0.1 eV were 0.3 off and the worst 1.2."}, "notes": ["Charges from +1 to −1 were calculated, in a supercell of 70 atoms whose images lie 10.7 Å apart. There, at one mean-value k-point, away from Γ, VASP relaxed eleven defect structures with PBEsol, and then, with r²SCAN, the best at each charge that the defect held. A relaxation stops, often at its first step in the second functional, once it is predicted to gain under 4 meV more in the first or 8 meV in the second, and that gain is counted. One that runs out of steps may have up to 50 meV left. The size correction (after Kumagai and Oba) uses a static permittivity of 10.2 to 10.5 by axis.", "Only the nearest neighbours are listed, so longer bonds may be left out.", "The remaining notes are on the crystal's structure and ground state.", "The gap in r²SCAN is typically 20 to 30% too narrow, by our tests."], "values": {"host_band_gap_eV": 2.24, "stable_charges": [1, -1], "transition_levels": [{"charges": "+1/-1", "above_valence_band_eV": 1.21, "below_conduction_band_eV": 1.03}]}, "structure": {"cell": {"a": 4.05, "c": 50.354}, "sites": [["Cd", "3a", 0, 0, 0], ["Al", "3a", 0, 0, 0.1964], ["Al", "3a", 0, 0, 0.4], ["Al", "3a", 0, 0, 0.5944], ["Al", "3a", 0, 0, 0.7982], ["As", "3a", 0, 0, 0.0512], ["As", "3a", 0, 0, 0.2455], ["As", "3a", 0, 0, 0.4491], ["As", "3a", 0, 0, 0.8473], ["Se", "3a", 0, 0, 0.642]], "relaxed_in": "r²SCAN", "starting_structure": "a calculated one, made by putting other elements into a structure from the Materials Project or the Crystallography Open Database and relaxing it with the learned potential PET-OMat"}, "ground_state": {"method": "r²SCAN", "program": "our DFT code", "energy_above_hull_meV_per_atom": 11, "magnetic_order": "none"}, "notes_on_the_results": {"notes": ["VASP then ran HSE06 on three of the defect's structures and on the perfect cell, with the atoms held. Those are the states that were stable in r²SCAN or might become so, and the hybrid hasn't tested any other charge. The valence-band top is the perfect cell's highest level, moved by r²SCAN's step from its k-point to the true top, and the gap of 2.2 eV is HSE06's by our DFT code.", "As the Fermi level rises through the gap, the defect's charge goes from +1 to −1. (+1/−1) lies 1.21 eV above the valence-band top and 1.03 eV below the conduction-band bottom. It takes more than one electron at once (negative U), and there the charge 0 lies 0.18 eV higher.", "Counting from the valence-band top, the study from r²SCAN's energies, in the same gap, has (+1/−1) at 1.08 eV.", "At a charge of +1, it has 1 Al at 1.73 Å, where Se had 1 Al at 2.40 Å and 3 Cd at 2.65 Å (of which 3 Cd are now 3.08 to 3.11 Å away), and lies 0.6 Å off the site. At a charge of −1, it has 1 Al at 1.70 Å and 2 Cd at 2.74 Å, where Se had 1 Al at 2.40 Å and 3 Cd at 2.65 Å (of which 1 Cd is now 2.86 Å away), and lies 1.0 Å off the site."]}, "run_times": {"this_property": ["Our DFT code, r²SCAN single point (10 atoms, 49 k-points): 10 s on 4 vCPUs (AMD EPYC).", "Our DFT code, HSE06 single point with band energies (10 atoms, 49 k-points, bands at 1 k-point): 46 s on 16 vCPUs (AMD EPYC).", "Our DFT code, r²SCAN single point with band energies (10 atoms, 100 k-points, bands at 4 k-points): 12 s on 4 vCPUs (AMD EPYC).", "Our DFT code, r²SCAN DFPT Γ-point phonons, permittivity and Born charges with their ground state (10 atoms, 100 k-points, 675-point k-mesh for the density and further k-points of its own for the field's response): 54 s on 16 vCPUs (AMD EPYC).", "pydefect, finite-size charge corrections, 12 runs: 2 to 3 s each on 4 vCPUs, summing to 28 s.", "Its runs, timed or not, include those on the perfect crystal, and the semilocal search for the defect's structures."]}}